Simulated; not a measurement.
{"formula": "BiRhTe", "space_group": "P2_13", "property": "band gap under pressure", "method": {"name": "r²SCAN, from cells of slightly less and more volume with the shape and atoms relaxed, at 0 K", "program": "dft", "known_error": "In our tests of r²SCAN on nine mostly stiff crystals without moments, the gap's dE/d ln V was on average 1.0 eV from the measured one and its dE/dP 7 meV per GPa, though a soft crystal's error per GPa can be many times that."}, "notes": ["The remaining notes are on the crystal's structure and ground state.", "The ground state's two gaps alone don't show whether spin–orbit coupling has inverted the bands.", "Without spin–orbit coupling, the gap in r²SCAN of a compound of Pb, Bi or Po can be far wider than the real one, as it is in PbTe and Bi₂Te₃."], "caution": "Some of these results are doubtful; see the notes after them.", "structure": {"cell": {"a": 6.567}, "sites": [["Bi", "4a", 0.1188, 0.1188, 0.1188], ["Rh", "4a", 0.7561, 0.7561, 0.7561], ["Te", "4a", 0.3767, 0.3767, 0.3767]], "relaxed_in": "r²SCAN", "starting_structure": "a calculated one from the Materials Project"}, "values": {"gap_slope_with_pressure_meV_per_GPa": 5.4, "gap_slope_with_log_volume_eV": -0.55, "least_direct_gap_slope_with_log_volume_eV": -0.58, "hydrostatic_bulk_modulus_GPa": 103}, "ground_state": {"method": "r²SCAN", "program": "dft", "energy_above_hull_meV_per_atom": 0, "band_gap_eV": 0.25, "band_gap_with_spin_orbit_eV": 0.16, "magnetic_order": "none"}, "notes_on_the_results": {"notes": ["With 1% less and more volume (steps of 0.01 in ln V), and the shape and atoms relaxed, the pressure changes by +1.05 and −1.00 GPa, which is a bulk modulus of 103 GPa.", "The r²SCAN gap changes by +6 meV when squeezed and by −5 meV when stretched, so dE/d ln V is −0.55 eV and dE/dP is 5.4 meV per GPa.", "The least direct gap changes by +6 meV when squeezed and by −6 meV when stretched, so its dE/d ln V is −0.58 eV and its dE/dP is 5.7 meV per GPa.", "A slope of under 1 eV in the volume is within the method's error, so even its sign is unsure.", "Spin–orbit coupling may invert the bands, and these values, which leave it out, could then be far off."]}, "run_times": {"this_property": ["r²SCAN relaxation in a fixed cell, 2 runs (12 atoms, 128 k-points, 3 steps): 27 s each on 4 vCPUs (AMD EPYC).", "r²SCAN relaxation in a fixed cell (12 atoms, 128 k-points, 3 steps): 9 s on 16 vCPUs (AMD EPYC).", "r²SCAN single point with band energies, 3 runs (12 atoms, 5×5×5 k-mesh, bands at 39 k-points): 24 to 26 s each on 4 vCPUs (AMD EPYC), summing to 74 s.", "Together these used 11 vCPU-minutes."]}}